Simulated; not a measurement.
{"material": "monolayer MoTe₂ on Y(10-10)", "family": "contacts to monolayer semiconductors", "design": {"channel": "MoTe2", "contact": "Y", "face": "(10-10)"}, "system": "monolayer MoTe₂ on Y(10-10)", "channel": "MoTe₂", "contact": "Y", "contact_structure": "hcp", "contact_face": "(10-10)", "method": "One unstrained sheet on a slab of the contact, relaxed in r²SCAN+rVV10 by our DFT code, with 0.1 eV of Gaussian smearing, from a structure that the learned potential PET-MAD had chosen and relaxed. The free sheet's HSE06 band edges, with spin–orbit shifts from r²SCAN in VASP, are placed by the electrostatic potential at the sheet's innermost atoms. The values are the cells' weighted mean.", "check_against_measurements": {"summary": "Against published spectra of 18 monolayers on clean conductors (such as those of Bruix et al.), hole barriers were 0.20 eV off (root mean square, and 0.64 at worst), and the change from one channel to another 0.13 eV off, while three monolayer transistors' electron barriers (Xing et al. and Liu et al.) were 0.16 to 0.63 eV under the calculated ones. The change from one contact to another is much less sure: in those spectra it was 0.23 eV off, no better than predicting no change (0.20), and in devices, mostly of thicker flakes that were calculated as one sheet, it was 0.34 eV off against 0.42, a gain that rests on one laboratory's series, with only 5 of 14 large calculated changes measured at half their size or more. One more measured contact gave no result, as its relaxation didn't settle. A later comparison, with one spectrum each of MoSSe, WSSe, PtTe₂, phosphorene, arsenene and PbI₂ (such as that of Sakano et al.), was worse: their hole barriers were 0.38 eV off (0.73 for phosphorene), and a change of channel 0.41 eV, against 0.73 for predicting none. Beyond those, only the dichalcogenides of Mo and W, PtSe₂, InSe and GaSe were compared. The other properties, the metallic compounds and most of the other contacts weren't.", "properties": {"electron barrier": {"bar": "missed, with an error of 0.23 eV in a change of contact in spectra, against 0.20 for predicting no change, though it met the bar in devices and, over all the spectra, for a change of channel", "least_change_taken_as_resolved": "0.45 eV"}, "hole barrier": {"bar": "missed, with an error of 0.23 eV in a change of contact in spectra, against 0.20 for predicting no change, though it met the bar in devices and, over all the spectra, for a change of channel", "least_change_taken_as_resolved": "0.45 eV"}}, "failed": {"a barrier's change between two contacts, against spectra": "an error in a change of 0.23 eV, against a bar of 0.40 and 0.20 for predicting no change, though it beat that against devices"}}, "limits": "This is an ideal, clean and static contact to an undoped sheet, unlike a metal that is evaporated straight onto one. The free sheet's edges are moved rigidly, which leaves out the contact's screening of the gap and the mixing of their states. Barriers read from transistors can be far lower. Only pure Fe, Co and Ni have spin, and no charge density wave is looked for, though a contact's free top layer can relax into one. The sheet can shift one thin slab's work function by up to about 0.3 eV.", "caution": "Some of these results are doubtful; see the notes after them.", "definitions": "The electron barrier is the sheet's conduction edge less the Fermi level, and the hole barrier the Fermi level less its valence edge. The spacing is between the two facing planes of atoms. The work of separation parts the two without letting either relax.", "free_sheet": {"structure": "2H", "lattice_A": [3.539, 3.539], "ionisation_energy_eV": 5.079, "electron_affinity_eV": 3.703}, "values": {"electron_barrier_eV": 0.752, "hole_barrier_eV": 0.624, "work_function_of_slab_underside_eV": 3.454, "vacuum_level_change_on_adding_sheet_eV": 0.949, "rigid_work_of_separation_J_per_m2": 1.757, "spacing_between_outer_planes_A": 2.346}, "cells": [{"contact_thickness": "6 planes", "contact_strains": [0.0332, 0.0095], "area_A2": 108.45, "weight": 0.5, "values": {"electron_barrier_eV": 0.749, "hole_barrier_eV": 0.627, "work_function_of_slab_underside_eV": 3.445, "vacuum_level_change_on_adding_sheet_eV": 0.956, "rigid_work_of_separation_J_per_m2": 1.753, "spacing_between_outer_planes_A": 2.343}, "largest_force_eV_per_A": 0.031, "structure_from_learned_potential": {"cell_A": [[-1.769, 9.194, 0.0], [-10.616, -6.129, 0.0], [0.0, 0.0, 27.121]], "symbols": ["Mo", "Te", "Te", "Mo", "Te", "Te", "Mo", "Te", "Te", "Mo", "Te", "Te", "Mo", "Te", "Te", "Mo", "Te", "Te", "Mo", "Te", "Te", "Mo", "Te", "Te", "Mo", "Te", "Te", "Mo", "Te", "Te", "Y", "Y", "Y", "Y", "Y", "Y", "Y", "Y", "Y", "Y", "Y", "Y", "Y", "Y", "Y", "Y", "Y", "Y", "Y", "Y", "Y", "Y", "Y", "Y", "Y", "Y", "Y", "Y", "Y", "Y"], "positions_A": [[-16.442, -0.896, 17.959], [-16.248, 0.992, 19.883], [-16.189, 1.107, 15.996], [-17.789, 2.154, 18.009], [-17.884, 4.044, 19.93], [-17.987, 4.105, 15.948], [-12.438, -0.982, 18.088], [-12.744, 0.967, 19.937], [-12.649, 0.97, 16.214], [-14.499, 1.887, 18.057], [-14.377, 4.064, 19.767], [-14.199, 4.041, 16.42], [-16.26, 4.872, 17.975], [-16.256, 7.113, 19.625], [-16.174, 7.181, 16.444], [-11.03, 2.05, 18.165], [-10.921, 4.068, 19.992], [-10.865, 4.073, 16.272], [-12.482, 5.304, 18.14], [-12.726, 7.159, 20.121], [-12.63, 7.2, 16.052], [-7.088, 2.153, 18.097], [-7.276, 4.092, 19.956], [-7.474, 4.029, 16.132], [-9.119, 4.857, 18.161], [-9.106, 7.152, 19.781], [-9.243, 7.103, 16.647], [-11.191, 8.164, 18.199], [-10.817, 10.296, 19.871], [-10.822, 10.281, 16.594], [-0.098, -0.044, 13.893], [-3.137, 2.248, 14.053], [-6.398, -1.525, 13.99], [-5.59, 4.944, 13.992], [-9.569, 0.554, 13.745], [-2.247, 5.709, 13.195], [-3.276, -1.01, 12.912], [-9.062, 4.094, 13.236], [-6.308, 1.656, 12.947], [-10.093, -2.799, 13.096], [-10.97, 1.839, 10.956], [-1.416, 1.226, 10.956], [-5.308, -3.065, 10.956], [-4.246, 3.678, 10.956], [-8.139, -0.613, 10.956], [-0.885, 4.597, 10.0], [-3.716, 7.049, 10.0], [-7.608, 2.758, 10.0], [-4.777, 0.306, 10.0], [-8.67, -3.984, 10.0], [-9.555, 0.613, 7.95], [0.0, 0.0, 7.95], [-5.662, 4.904, 7.95], [-2.831, 2.452, 7.95], [-6.724, -1.839, 7.95], [-10.086, -2.758, 7.0], [-2.3, 5.823, 7.0], [-6.193, 1.532, 7.0], [-3.362, -0.919, 7.0], [-9.024, 3.984, 7.0]]}, "structure_after_dft": {"cell_A": [[-1.769, 9.194, 0.0], [-10.616, -6.129, 0.0], [0.0, 0.0, 27.121]], "symbols": ["Mo", "Te", "Te", "Mo", "Te", "Te", "Mo", "Te", "Te", "Mo", "Te", "Te", "Mo", "Te", "Te", "Mo", "Te", "Te", "Mo", "Te", "Te", "Mo", "Te", "Te", "Mo", "Te", "Te", "Mo", "Te", "Te", "Y", "Y", "Y", "Y", "Y", "Y", "Y", "Y", "Y", "Y", "Y", "Y", "Y", "Y", "Y", "Y", "Y", "Y", "Y", "Y", "Y", "Y", "Y", "Y", "Y", "Y", "Y", "Y", "Y", "Y"], "positions_A": [[-16.41, -0.888, 17.972], [-16.27, 1.028, 19.897], [-16.199, 1.147, 16.052], [-17.813, 2.24, 18.055], [-17.939, 4.087, 20.015], [-18.026, 4.152, 15.93], [-12.294, -1.042, 18.071], [-12.772, 0.975, 19.87], [-12.68, 1.046, 16.297], [-14.591, 2.011, 18.079], [-14.426, 4.163, 19.778], [-14.26, 4.132, 16.442], [-16.407, 4.898, 18.01], [-16.201, 7.156, 19.622], [-16.141, 7.211, 16.431], [-10.941, 2.064, 18.183], [-10.919, 4.064, 20.014], [-10.878, 4.074, 16.327], [-12.447, 5.342, 18.186], [-12.738, 7.14, 20.188], [-12.657, 7.216, 15.798], [-7.092, 2.182, 18.134], [-7.284, 4.144, 19.97], [-7.48, 4.07, 16.17], [-9.123, 4.93, 18.176], [-9.153, 7.226, 19.783], [-9.242, 7.17, 16.654], [-11.304, 8.113, 18.166], [-10.807, 10.23, 19.872], [-10.793, 10.265, 16.607], [-0.129, -0.039, 13.904], [-3.085, 2.288, 13.998], [-6.4, -1.559, 13.954], [-5.571, 4.961, 13.998], [-9.587, 0.552, 13.784], [-2.244, 5.712, 13.304], [-3.28, -1.007, 12.922], [-9.022, 4.078, 13.247], [-6.319, 1.645, 12.95], [-10.06, -2.774, 12.992], [-10.97, 1.839, 10.966], [-1.416, 1.226, 10.966], [-5.308, -3.065, 10.966], [-4.246, 3.678, 10.966], [-8.139, -0.613, 10.966], [-0.885, 4.597, 9.964], [-3.716, 7.049, 9.964], [-7.608, 2.758, 9.964], [-4.777, 0.306, 9.964], [-8.67, -3.984, 9.964], [-9.555, 0.613, 7.959], [0.0, 0.0, 7.959], [-5.662, 4.904, 7.959], [-2.831, 2.452, 7.959], [-6.724, -1.839, 7.959], [-10.086, -2.758, 6.963], [-2.3, 5.823, 6.963], [-6.193, 1.532, 6.963], [-3.362, -0.919, 6.963], [-9.024, 3.984, 6.963]]}}, {"contact_thickness": "8 planes", "contact_strains": [0.0332, 0.0095], "area_A2": 108.45, "weight": 0.5, "values": {"electron_barrier_eV": 0.755, "hole_barrier_eV": 0.621, "work_function_of_slab_underside_eV": 3.463, "vacuum_level_change_on_adding_sheet_eV": 0.943, "rigid_work_of_separation_J_per_m2": 1.761, "spacing_between_outer_planes_A": 2.348}, "largest_force_eV_per_A": 0.035, "structure_from_learned_potential": {"cell_A": [[-1.769, 9.194, 0.0], [-10.616, -6.129, 0.0], [0.0, 0.0, 30.28]], "symbols": ["Mo", "Te", "Te", "Mo", "Te", "Te", "Mo", "Te", "Te", "Mo", "Te", "Te", "Mo", "Te", "Te", "Mo", "Te", "Te", "Mo", "Te", "Te", "Mo", "Te", "Te", "Mo", "Te", "Te", "Mo", "Te", "Te", "Y", "Y", "Y", "Y", "Y", "Y", "Y", "Y", "Y", "Y", "Y", "Y", "Y", "Y", "Y", "Y", "Y", "Y", "Y", "Y", "Y", "Y", "Y", "Y", "Y", "Y", "Y", "Y", "Y", "Y", "Y", "Y", "Y", "Y", "Y", "Y", "Y", "Y", "Y", "Y"], "positions_A": [[-19.753, -1.276, 21.318], [-19.744, 1.018, 22.938], [-19.881, 0.971, 19.806], [-21.831, 2.03, 21.355], [-21.453, 4.161, 23.028], [-21.456, 4.148, 19.754], [-16.462, -0.902, 21.119], [-16.268, 0.987, 23.042], [-16.211, 1.099, 19.151], [-17.807, 2.148, 21.168], [-17.904, 4.038, 23.09], [-18.001, 4.1, 19.108], [-19.491, 5.213, 21.255], [-19.681, 7.151, 23.116], [-19.877, 7.089, 19.289], [-14.521, 1.88, 21.215], [-14.395, 4.056, 22.927], [-14.219, 4.032, 19.579], [-16.277, 4.866, 21.138], [-16.275, 7.108, 22.787], [-16.195, 7.174, 19.609], [-11.05, 2.045, 21.322], [-10.94, 4.064, 23.149], [-10.884, 4.07, 19.434], [-12.504, 5.3, 21.298], [-12.747, 7.154, 23.28], [-12.652, 7.192, 19.204], [-14.226, 8.206, 21.246], [-14.533, 10.155, 23.094], [-14.44, 10.157, 19.372], [-0.098, -0.048, 17.052], [-3.123, 2.264, 17.209], [-6.411, -1.542, 17.15], [-5.596, 4.936, 17.151], [-9.571, 0.548, 16.908], [-2.254, 5.723, 16.318], [-3.292, -0.999, 16.068], [-9.055, 4.075, 16.367], [-6.29, 1.636, 16.099], [-10.094, -2.8, 16.24], [-10.97, 1.839, 14.142], [-1.416, 1.226, 14.142], [-5.308, -3.065, 14.142], [-4.246, 3.678, 14.142], [-8.139, -0.613, 14.142], [-0.885, 4.597, 13.173], [-3.716, 7.049, 13.173], [-7.608, 2.758, 13.173], [-4.777, 0.306, 13.173], [-8.67, -3.984, 13.173], [-9.555, 0.613, 10.975], [0.0, 0.0, 10.975], [-5.662, 4.904, 10.975], [-2.831, 2.452, 10.975], [-6.724, -1.839, 10.975], [-10.086, -2.758, 9.978], [-2.3, 5.823, 9.978], [-6.193, 1.532, 9.978], [-3.362, -0.919, 9.978], [-9.024, 3.984, 9.978], [-8.139, -0.613, 7.982], [-10.97, 1.839, 7.982], [-4.246, 3.678, 7.982], [-1.416, 1.226, 7.982], [-5.308, -3.065, 7.982], [-8.67, -3.984, 7.0], [-0.885, 4.597, 7.0], [-4.777, 0.306, 7.0], [-3.716, 7.049, 7.0], [-7.608, 2.758, 7.0]]}, "structure_after_dft": {"cell_A": [[-1.769, 9.194, 0.0], [-10.616, -6.129, 0.0], [0.0, 0.0, 30.28]], "symbols": ["Mo", "Te", "Te", "Mo", "Te", "Te", "Mo", "Te", "Te", "Mo", "Te", "Te", "Mo", "Te", "Te", "Mo", "Te", "Te", "Mo", "Te", "Te", "Mo", "Te", "Te", "Mo", "Te", "Te", "Mo", "Te", "Te", "Y", "Y", "Y", "Y", "Y", "Y", "Y", "Y", "Y", "Y", "Y", "Y", "Y", "Y", "Y", "Y", "Y", "Y", "Y", "Y", "Y", "Y", "Y", "Y", "Y", "Y", "Y", "Y", "Y", "Y", "Y", "Y", "Y", "Y", "Y", "Y", "Y", "Y", "Y", "Y"], "positions_A": [[-19.769, -1.201, 21.335], [-19.805, 1.094, 22.942], [-19.891, 1.043, 19.815], [-21.956, 1.984, 21.324], [-21.46, 4.101, 23.03], [-21.44, 4.138, 19.77], [-16.444, -0.894, 21.132], [-16.304, 1.024, 23.058], [-16.234, 1.135, 19.207], [-17.846, 2.24, 21.219], [-17.973, 4.081, 23.182], [-18.047, 4.145, 19.089], [-19.508, 5.244, 21.296], [-19.703, 7.206, 23.132], [-19.896, 7.128, 19.329], [-14.629, 2.009, 21.235], [-14.456, 4.159, 22.937], [-14.294, 4.128, 19.598], [-16.44, 4.887, 21.177], [-16.233, 7.153, 22.786], [-16.175, 7.199, 19.604], [-10.976, 2.063, 21.34], [-10.954, 4.065, 23.169], [-10.907, 4.078, 19.489], [-12.481, 5.345, 21.341], [-12.772, 7.14, 23.346], [-12.702, 7.217, 18.948], [-14.097, 8.153, 21.23], [-14.577, 10.17, 23.026], [-14.488, 10.235, 19.452], [-0.113, -0.035, 17.059], [-3.05, 2.33, 17.145], [-6.431, -1.594, 17.108], [-5.588, 4.938, 17.154], [-9.588, 0.537, 16.946], [-2.258, 5.741, 16.403], [-3.303, -0.992, 16.107], [-9.024, 4.051, 16.369], [-6.287, 1.612, 16.107], [-10.067, -2.78, 16.15], [-10.97, 1.839, 14.134], [-1.416, 1.226, 14.134], [-5.308, -3.065, 14.134], [-4.246, 3.678, 14.134], [-8.139, -0.613, 14.134], [-0.885, 4.597, 13.182], [-3.716, 7.049, 13.182], [-7.608, 2.758, 13.182], [-4.777, 0.306, 13.182], [-8.67, -3.984, 13.182], [-9.555, 0.613, 10.996], [0.0, 0.0, 10.996], [-5.662, 4.904, 10.996], [-2.831, 2.452, 10.996], [-6.724, -1.839, 10.996], [-10.086, -2.758, 9.955], [-2.3, 5.823, 9.955], [-6.193, 1.532, 9.955], [-3.362, -0.919, 9.955], [-9.024, 3.984, 9.955], [-8.139, -0.613, 7.994], [-10.97, 1.839, 7.994], [-4.246, 3.678, 7.994], [-1.416, 1.226, 7.994], [-5.308, -3.065, 7.994], [-8.67, -3.984, 6.953], [-0.885, 4.597, 6.953], [-4.777, 0.306, 6.953], [-3.716, 7.049, 6.953], [-7.608, 2.758, 6.953]]}}], "notes_on_the_results": {"notes": ["in the first cell, the contact's top atoms have rearranged, by up to 0.42 Å over the learned potential's relaxation and DFT's, while the slab's underside was held flat, so the barriers and the step in the vacuum level include any change that this makes in the contact", "in the first cell, the atoms of the sheet's lowest plane lie from 1.87 to 2.73 Å over the contact's top plane, and the barriers are means over places that differ by up to 0.15 eV", "in the second cell, the atoms of the sheet's lowest plane lie from 1.87 to 2.73 Å over the contact's top plane, and the barriers are means over places that differ by up to 0.15 eV", "a bond in the sheet has changed by over 10%, so the barriers only say where the free sheet's edges would lie"]}, "run_times": ["starting structure from the learned potential PET-MAD, 2 runs (60 to 70 atoms): 48 to 56 s each on 16 vCPUs (AMD EPYC).", "r²SCAN+rVV10 relaxation in our DFT code, 2 runs (60 to 70 atoms): 968 to 1,687 s each on 16 vCPUs (AMD EPYC, Intel Xeon).", "r²SCAN+rVV10 single point in our DFT code (60 atoms): 175 s on 16 vCPUs (Intel Xeon).", "r²SCAN+rVV10 single points on the whole and its two parts in our DFT code (60 atoms): 125 s on 16 vCPUs (AMD EPYC).", "r²SCAN+rVV10 single point in our DFT code (70 atoms): 115 s on 60 vCPUs (AMD EPYC).", "r²SCAN+rVV10 single points on the whole and its two parts in our DFT code (70 atoms): 249 s on 16 vCPUs (Intel Xeon)."]}